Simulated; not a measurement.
{"title": "A matched pair for the selective deposition of Ru: Ru(EtCp)₂, with Si(nPr)(OMe)₃ as the inhibitor, on Ru(0001) and on hydroxylated Si₃N₄", "precursor": "Ru(EtCp)₂ [bis(ethylcyclopentadienyl)ruthenium]", "inhibitor": "Si(nPr)(OMe)₃ [trimethoxy(propyl)silane]", "co-reactant": "H₂ [hydrogen]", "series": ["Selective deposition: Ru(EtCp)₂ [bis(ethylcyclopentadienyl)ruthenium], after each inhibitor, on two surfaces. The first is bare Ru(0001), and the second is β-Si₃N₄(0001) with 6.0 OH and 6.0 NH per nm²", "Selective deposition: Ru(EtCp)₂ [bis(ethylcyclopentadienyl)ruthenium], after Si(nPr)(OMe)₃ [trimethoxy(propyl)silane], on two surfaces. The first is bare Ru(0001), and the second is each member in turn"], "method": "Plane-wave PAW DFT, on periodic slabs. Learned potentials quenched any glass and proposed the poses and paths, and r²SCAN+rVV10 refined the lowest, so it gives the structures, bond lengths and charges. The other functionals' energies are single points on those structures, with hybrids only where the slab has a gap. A lower pose or path may exist, and only a few sorts of first reaction were searched. On a layer those were up to three sorts at what is left of the surface, and one attack on the inhibitor.", "known_errors": "Such calculations failed our test of whether they predict a measured selectivity. A kinetic rule, which we fixed beforehand, turned their energies into a call of growth on one surface, on the other, or with no selectivity. It was right for 22 of 50 published cases (44%), where always saying “no selectivity” is right for 25. Of the 25 selective cases it got 6 and had 3 backwards, and it called 9 of the other 25 selective. Where all the functionals agreed it was right for 19 of 38. On 24 further cases it got 11, as does that same guess. This tests the slabs, the energies and that rule together, and says nothing of any one energy's accuracy. The simpler comparisons of rates that are given here weren't tested themselves, and neither they nor the methods' agreement should be read as a forecast of whether or where a film grows. Each surface is one small, ideal patch, which is taken to stay as it is. A rate is that of the most reactive site that was found, however scarce, so a face with few such sites can seem as reactive as one with many. Steps, grain boundaries, dirt, later reactions, the precursor's decomposition in the gas and the growth of nuclei are left out, so a ratio of first steps' rates isn't a film's selectivity. This method's transition states missed our check against measurements: r²SCAN+rVV10 put 18 of 19, mostly of small molecules on silicon and metals, lower against the gas than experiments do, and was off by 0.38 eV on average (76% of their mean size, or 3.7 decades in a rate at 250 °C), and rev-vdW-DF2 by 0.30 eV (59%). A second check judged r²SCAN+rVV10's mean errors by pass marks that we fixed beforehand. Its measurements are mostly of small molecules, and its desorptions mostly of weakly bound ones, near 200 K. The 55 free-energy barriers to desorption from metals were 22% off, mostly too high, which passes, but is no better than guessing one value for all (rev-vdW-DF2 was 30% off, mostly too low, and misses). Without Au and Ag r²SCAN+rVV10's error is 32%, which would miss. The 31 on bare oxides and graphite were 18% off, which passes (rev-vdW-DF2 was 29% off, and misses). The 20 prefactors of desorption were 1.5 decades off, mostly too high, which only just passes, but is no better than guessing one value for all. The 16 free-energy barriers to a first reaction on metals were 26% off, mostly too low, which misses (rev-vdW-DF2 was 26% off, mostly too low, and misses). The 14 free-energy barriers to a layer's decomposition on metals were 51% off, mostly too high, which misses, and is no better than guessing one value for all (rev-vdW-DF2 was 50% off, and misses). The worst was four times too high, in a perfect layer that left its fragments no free site, and 3 more layers gave no value. The 10 chances that a precursor reacts at a collision were 4.2 decades off, too high in 8, which misses, and is no better than guessing one value for all (rev-vdW-DF2 was 4.0 decades off, too high in 8, and misses). About half of those references are our estimates from the dose that saturates a face, whereas the calculation is for its best site. The 12 chances that H₂ or CH₄ reacts at a collision with a metal were 1.6 decades off, too high in 12, which passes (rev-vdW-DF2 was 1.0 decades off, too high in 10, and passes). The 43 full layers' densities were 27% off, which misses. On metals the outcome was right for 42 of 43 molecules that react on heating, and 18 of 27 that leave whole, which misses. Another 5 of its slowest cases hadn't ended. No rate was checked for a precursor of Mo, Ru or Hf, on a native oxide, or for any precursor on a layer. The hydroxylated Si₃N₄ slab isn't in its lowest form. The values here count from the slab as it was prepared, unless they say otherwise.", "definitions": "Energies are electronic ones, in eV, with no zero-point term. A binding energy, a top and a reaction energy count from the surface and the molecule apart, and are negative where they lie lower. A reaction's top is its highest saddle, or what stands in for one, and its products may lie higher still. Its barrier is that top above the whole molecule's bound state, as it's given. No barrier was searched between that state and the gas or a path's start, so the desorption barrier is taken as the binding's size. A reaction's values are those of the site where its path was followed, and its product may lie lower at another. A table of the fastest reaction's rates takes each method's own fastest at each temperature. But on a layer each reaction's way in from the gas was followed too, and gives the top where it's the harder step. A layer's loss counts from the intact layer, with any co-reactant apart. It's that of one of the better-held molecules, so a weaker one may go sooner, and the last ones later. A method that has no value for it is given r²SCAN+rVV10's in the fates. Those and the uptakes are a freshly dosed layer's, before any co-reactant. A star marks what is bound to the surface, and ·H a molecule or ligand that has taken up a hydrogen.", "rates": {"about": "Rates are by transition-state theory, from each named method's energies on r²SCAN+rVV10's structures, with a value for each temperature. The spread is the range of the methods' logarithms. rev-vdW-DF2 and optB88-vdW are close kin, so their agreement shows little. Gases are ideal, with their translation, rigid rotation, symmetry number and spin. Calculated vibrations are r²SCAN+rVV10's harmonic ones, of the whole molecule and of the surface's light atoms that it engages. A small imaginary one counts as real, and any under 50 cm⁻¹ is raised to that. Estimated vibrations come from a rule of ours, which turns a gas's rigid motions into soft vibrations and is fitted to calculated ones, so their prefactors are only typical ones. On 919 calculated states, most of them outside that fit, it misses the free energy's thermal part by 12% on average (about 13-fold in a rate at 280 °C), and by far more with bulky ligands, so it's shifted to match a like calculated state where there is one. For a bulky precursor that is bonded or reacting on an insulator's layer, that shift instead comes from fits of ours to how tightly its structure is held, made on about 4,000 calculated states. With each face left out in turn, they miss those states' thermal part by 5% on average (about threefold in a rate at 250 °C). They're less sure in the most crowded states, and at a top that is no saddle. On a conductor's layer the same fits are used, and are less sure, since they were made on insulators. They're corrected there by half of their mean miss on the clean face, for that precursor or else for others. Every site is taken to cover 0.2 nm², to match the calculated one, to ignore its neighbours and to trap each molecule that strikes it while it's empty. Desorption follows from that by detailed balance. “At once” marks a constant over kT/h, about 10¹³ s⁻¹, where this theory fails and no spread is given. A reaction's rate is how fast an unreacted site is converted for good, if that were its only reaction. A product can fall back until its by-product leaves, or until a further step uses it up, which is assumed to take a second. Only the time that a site spends unreacted is counted, so a rate can exceed that step's. A layer's group that leaves as a molecule counts as lost only once it's in the gas. An H atom that splits off an arriving molecule on a metal is assumed not to return. The rate includes the wait for a molecule, so it can't exceed the collisions, and methods that all reach that limit may still differ on the barrier. Tunnelling, other conformers and a weakly bound molecule's free gliding are left out, so the spread isn't the whole error. These are single steps on an ideal face, and not rates of growth.", "celsius": [150, 250, 350], "pressures_Pa": {"precursor": 10, "inhibitor": 100, "co-reactant": 100}}, "surfaces": {"Ru(0001)": {"is": "bare Ru(0001)", "work_function_eV": {"r²SCAN+rVV10": 5.15}}, "hydroxylated Si₃N₄": {"is": "β-Si₃N₄(0001) with 6.0 OH and 6.0 NH per nm²", "note": "The crystal's own narrow channels run straight through the slab, to its held back. Its lowest empty level lies at its back.", "slab's_band_edges_from_the_vacuum_eV": {"r²SCAN+rVV10": {"highest_filled": -6.61, "lowest_empty": -1.92}, "HSE06-D3(BJ)": {"highest_filled": -7.25, "lowest_empty": -2.17}}}}, "precursor_on_the_clean_surfaces": {"Ru(0001)": {"cell": "1.01 nm², 64 atoms before the gas, 3×3 k-points and 510 eV", "doubts": ["Some of these results are doubtful; see the notes after them."], "whole_molecule": {"shortest_distances_Å": {"its Ru to the face's Ru": 2.56, "its C to the face's Ru": 2.14}, "its_most_stretched_bond": "Ru–C, by 114%", "bader_charge_of_the_bound_molecule_e": -0.38, "binding_energy_eV": {"r²SCAN+rVV10": -3.15, "rev-vdW-DF2": -2.7, "optB88-vdW": -2.62, "spread": "0.53 eV (17%)"}, "vibrations": "calculated", "desorption": {"log10_prefactor_per_second_at_250_C": 18.1, "log10_rate_constant_per_second": {"r²SCAN+rVV10": [-20.3, -13.0, -8.0], "rev-vdW-DF2": [-15.0, -8.6, -4.3], "optB88-vdW": [-14.0, -7.9, -3.7], "spread": [6.3, 5.1, 4.3]}}}, "fastest_reaction_by_r²SCAN+rVV10_at_250_C": {"equation": "Ru(EtCp)₂ → C₁₄H₁₇Ru* + H*, by C–H scission", "doubts": ["Its top is the highest structure on the lowest way through all that DFT's search calculated, and may be no true saddle.", "Some of these results are doubtful; see the notes after them."], "sort": "scission of one of its C–H bonds", "lengths_at_its_top_Å": {"C–H, parting": 1.44}, "bader_charge_of_the_gas's_atoms_at_its_end_e": -0.59, "barrier_eV": {"r²SCAN+rVV10": 0.21, "rev-vdW-DF2": 0.18, "optB88-vdW": 0.22, "spread": "0.04 eV (19%)"}, "reaction_energy_eV": {"r²SCAN+rVV10": -3.94, "rev-vdW-DF2": -3.44, "optB88-vdW": -3.31, "spread": "0.63 eV (16%)"}, "vibrations": "calculated", "log10_prefactor_per_second_at_250_C": 13.0, "notes_on_the_results": {"doubts": ["An approximate top stands in for its transition state, so its rate is rough.", "On its path the molecule comes near its periodic image, so the values include that contact."]}}, "log10_rate_of_the_fastest_reaction_per_site_per_second": {"r²SCAN+rVV10": [4.2, 4.1, 4.1], "rev-vdW-DF2": [4.2, 4.1, 4.1], "optB88-vdW": [4.2, 4.1, 4.1], "spread": [0.0, 0.0, 0.0]}, "other_reactions": [{"equation": "Ru(EtCp)₂ → Ru(EtCp)* + EtCp*", "no_result": "DFT followed it, but its top, its product or its rate was unsound, so its values are left out. As calculated it wasn't clearly faster than those that are given, though it might be."}], "notes_on_the_results": {"doubts": ["The bound molecule comes within 2.3 Å of its periodic image, so its energy includes that contact.", "The bound molecule has a bond far longer than in the gas (Ru–C, by 114%), so it's only loosely called whole. Its binding, and the barriers that count from it, are those of a molecule that has already opened or partly come apart."]}}}, "inhibitor_on_the_clean_surfaces": {"Ru(0001)": {"cell": "1.01 nm², 64 atoms before the gas, 3×3 k-points and 540 eV", "whole_molecule": {"shortest_distances_Å": {"its O to the face's Ru": 2.26}, "bader_charge_of_the_bound_molecule_e": -0.05, "binding_energy_eV": {"r²SCAN+rVV10": -1.86, "rev-vdW-DF2": -1.43, "optB88-vdW": -1.58, "spread": "0.43 eV (23%)"}, "vibrations": "calculated", "desorption": {"log10_prefactor_per_second_at_250_C": 20.2, "log10_rate_constant_per_second": {"r²SCAN+rVV10": [-1.2, 2.9, 5.6], "rev-vdW-DF2": [3.9, 7.0, 9.1], "optB88-vdW": [2.1, 5.6, 7.9], "spread": [5.1, 4.1, 3.5]}}}, "fastest_reaction_by_r²SCAN+rVV10_at_250_C": {"equation": "Si(nPr)(OMe)₃ → C₆H₁₅O₃Si* + H*, by C–H scission", "doubts": ["Some of these results are doubtful; see the notes after them."], "sort": "scission of one of its C–H bonds", "lengths_at_its_top_Å": {"C–H, parting": 1.5}, "bader_charge_of_the_gas's_atoms_at_its_end_e": -0.64, "barrier_eV": {"r²SCAN+rVV10": 0.45, "rev-vdW-DF2": 0.5, "optB88-vdW": 0.65, "spread": "0.20 eV (44%)"}, "top_eV": {"r²SCAN+rVV10": -1.41, "rev-vdW-DF2": -0.93, "optB88-vdW": -0.93, "spread": "0.48 eV (34%)"}, "reaction_energy_eV": {"r²SCAN+rVV10": -2.33, "rev-vdW-DF2": -1.81, "optB88-vdW": -1.79, "spread": "0.54 eV (23%)"}, "vibrations": "calculated and estimated", "log10_prefactor_per_second_at_250_C": 11.0, "notes_on_the_results": {"doubts": ["By r²SCAN+rVV10 at 250 °C its H could return within a second, so its rate holds only if that H is carried off.", "Its reaction energy is that of a lower form of the product, to which no way was calculated."]}}, "other_reactions": [{"equation": "Si(nPr)(OMe)₃ → Si(nPr)(OMe)₂* + OMe*", "doubts": ["Some of these results are doubtful; see the notes after them."], "r²SCAN+rVV10": {"top_eV": -1.73, "reaction_energy_eV": -2.34}, "notes_on_the_results": {"doubts": ["At 250 °C its product mostly falls back.", "Its reaction energy is that of a lower form of the product, to which no way was calculated."]}}]}, "hydroxylated Si₃N₄": {"cell": "1.50 nm², 150 atoms before the gas, 1×1 k-points and 540 eV", "whole_molecule": {"shortest_distances_Å": {"its O to the face's H": 1.72}, "bader_charge_of_the_bound_molecule_e": 0.06, "binding_energy_eV": {"r²SCAN+rVV10": -1.06, "rev-vdW-DF2": -0.94, "optB88-vdW": -1.23, "HSE06-D3(BJ)": -1.05, "ωB97M-V": -1.13, "spread": "0.29 eV (27%)"}, "vibrations": "calculated", "desorption": {"log10_prefactor_per_second_at_250_C": 19.4, "log10_rate_constant_per_second": {"r²SCAN+rVV10": [8.0, 10.2, 11.7], "rev-vdW-DF2": [9.5, 11.4, 12.7], "optB88-vdW": [6.1, 8.7, 10.4], "HSE06-D3(BJ)": [8.2, 10.4, 11.8], "ωB97M-V": [7.2, 9.6, 11.2], "spread": [3.4, 2.7, 2.3]}}}, "fastest_reaction_by_r²SCAN+rVV10_at_250_C": {"equation": "O–H* + Si(nPr)(OMe)₃ → O–Si(nPr)(OMe)₂* + MeOH", "doubts": ["Some of these results are doubtful; see the notes after them."], "sort": "exchange of its OMe with the face's O–H", "lengths_at_its_top_Å": {"O–H, parting": 1.39, "Si–O, parting": 1.77, "H–O, forming": 1.07, "Si–O, forming": 2.12}, "barrier_eV": {"r²SCAN+rVV10": 1.2, "rev-vdW-DF2": 1.16, "optB88-vdW": 1.21, "HSE06-D3(BJ)": 1.21, "ωB97M-V": 1.23, "spread": "0.07 eV (6%)"}, "top_eV": {"r²SCAN+rVV10": 0.13, "rev-vdW-DF2": 0.22, "optB88-vdW": -0.01, "HSE06-D3(BJ)": 0.17, "ωB97M-V": 0.11, "spread": "0.23 eV (177%)"}, "reaction_energy_with_the_by_product_in_the_gas_eV": {"r²SCAN+rVV10": -0.72, "rev-vdW-DF2": -0.63, "optB88-vdW": -0.84, "HSE06-D3(BJ)": -0.83, "ωB97M-V": -0.82, "spread": "0.21 eV (29%)"}, "the_same_with_the_product_settled_to_a_lower_form_which_the_rates_do_not_use_eV": {"r²SCAN+rVV10": -0.86, "rev-vdW-DF2": -0.72, "optB88-vdW": -0.97, "HSE06-D3(BJ)": -0.93, "ωB97M-V": -0.99, "spread": "0.27 eV (31%)"}, "desorption_barrier_of_the_by_product_eV": {"r²SCAN+rVV10": 0.62, "rev-vdW-DF2": 0.52, "optB88-vdW": 0.63, "HSE06-D3(BJ)": 0.52, "ωB97M-V": 0.62, "spread": "0.11 eV (18%)"}, "vibrations": "calculated", "log10_prefactor_per_second_at_250_C": 11.6, "notes_on_the_results": {"doubts": ["Another proposed path, which might be lower, came to nothing in DFT."]}}, "other_reactions": [{"equation": "N–H* + Si(nPr)(OMe)₃ → N–Si(nPr)(OMe)₂* + MeOH", "no_result": "DFT followed it, but its top, its product or its rate was unsound, so its values are left out. As calculated it wasn't clearly faster than those that are given, though it might be."}]}}, "inhibitor_layers": {"Ru(0001)": {"form": "a layer of SiC₆H₁₅O₃ from Si(nPr)(OMe)₃, held by C–Ru and O–Ru bonds (Si(nPr)(OMe)₃ → SiC₆H₁₅O₃* + ½ H₂)", "molecules_in_the_cell": 3, "molecules_per_nm2": 1.9, "height_Å": 6.3, "bonds_to_the_face": {"C–Ru": {"for_each_molecule": 1.0, "mean_Å": 2.18}, "O–Ru": {"for_each_molecule": 2.0, "mean_Å": 2.29}}, "share_of_the_face_hidden_from_above": 0.91, "widest_opening_from_above_Å": 1.5, "widest_opening_with_one_missing_Å": 5.5, "energy_of_adding_the_first_eV": {"r²SCAN+rVV10": -1.76, "rev-vdW-DF2": -1.34, "optB88-vdW": -1.39, "spread": "0.42 eV (24%)"}, "loss_by_heat": {"equation": "C₆H₁₅O₃Si* → C₆H₁₄O₃Si + H*", "doubts": ["Some of these results are doubtful; see the notes after them."], "top_eV": {"r²SCAN+rVV10": 0.68, "rev-vdW-DF2": 0.66, "optB88-vdW": 0.75, "spread": "0.09 eV (13%)"}, "note": "In r²SCAN+rVV10 its top is crossed far faster than this, and the rate is set by the escape of what leaves.", "reaction_energy_with_the_by_product_adsorbed_eV": {"r²SCAN+rVV10": -0.1, "rev-vdW-DF2": -0.06, "optB88-vdW": 0.03, "spread": "0.13 eV (130%)"}, "reaction_energy_with_the_by_product_in_the_gas_eV": {"r²SCAN+rVV10": 2.07, "rev-vdW-DF2": 1.68, "optB88-vdW": 1.92, "spread": "0.39 eV (19%)"}, "vibrations": "calculated", "log10_rate_per_molecule_per_second": {"r²SCAN+rVV10": [-3.8, 1.1, 4.4], "rev-vdW-DF2": [1.3, 5.2, 7.8], "optB88-vdW": [-0.5, 3.7, 6.5], "spread": [5.1, 4.1, 3.4]}, "notes_on_the_results": {"doubts": ["The layer is crowded, in that its weakest molecule gains 0.7 eV less than a lone one in r²SCAN+rVV10. Any one molecule's loss can relieve that, so a fast loss may only thin the layer.", "Its molecules also rest on the face by a fully bonded N, O or S. Scissions at that atom weren't searched, so the layer may go far sooner than this."]}}}, "hydroxylated Si₃N₄": {"form": "a layer of SiC₅H₁₃O₂ from Si(nPr)(OMe)₃, held by Si–O bonds, in place of some of the face's H (Si(nPr)(OMe)₃ + H* → SiC₅H₁₃O₂* + CH₄O)", "molecules_in_the_cell": 3, "molecules_per_nm2": 2.0, "height_Å": 4.2, "bonds_to_the_face": {"Si–O": {"for_each_molecule": 1.0, "mean_Å": 1.62}}, "hydrogen_bonds": {"the face's N–H to its O": {"for_each_molecule": 0.7, "mean_Å": 2.17}, "the face's O–H to its O": {"for_each_molecule": 0.7, "mean_Å": 1.97}}, "share_of_the_face_hidden_from_above": 0.93, "widest_opening_from_above_Å": 1.1, "widest_opening_with_one_missing_Å": 5.3, "face's_protons_left_in_the_cell": {"N–H": 9, "O–H": 6}, "energy_of_adding_the_first_eV": {"r²SCAN+rVV10": -0.86, "rev-vdW-DF2": -0.72, "optB88-vdW": -0.98, "HSE06-D3(BJ)": -0.93, "ωB97M-V": -0.99, "spread": "0.27 eV (31%)"}, "notes_on_the_results": {"doubts": ["By r²SCAN+rVV10 this form wouldn't be taken up in 100 s at 100 Pa and then stay for a second, between 100 and 300 °C, so the layer may not form."]}}}, "precursor_on_a_full_layer": {"Ru(0001)": {"note": "These take the layer as given, though r²SCAN+rVV10 doesn't show it to stay at 250 or 350 °C.", "not_searched": ["The clean face's reaction Ru(EtCp)₂ → Ru(EtCp)* + EtCp* wasn't searched here."], "whole_molecule": {"shortest_distances_Å": {"its H to an inhibitor's O": 2.28}, "height_of_its_Ru_above_the_undisturbed_layer's_highest_heavy_atom_Å": 2.0, "bader_charge_of_the_bound_molecule_e": 0.0, "binding_energy_eV": {"r²SCAN+rVV10": -0.86, "rev-vdW-DF2": -0.75, "optB88-vdW": -1.08, "spread": "0.33 eV (38%)"}, "vibrations": "estimated", "desorption": {"log10_prefactor_per_second_at_250_C": 18.2, "log10_rate_constant_per_second": {"r²SCAN+rVV10": [9.4, 11.1, 12.2], "rev-vdW-DF2": [10.6, 12.1, 13.1], "optB88-vdW": [6.7, 8.9, 10.4], "spread": [3.9, 3.2, 2.7]}}}, "fastest_reaction_by_r²SCAN+rVV10_at_250_C": {"equation": "Ru(EtCp)₂ → C₁₄H₁₇Ru* + H*, by C–H scission", "doubts": ["Some of these results are doubtful; see the notes after them."], "sort": "scission of one of its C–H bonds", "lengths_at_its_top_Å": {"C–H, parting": 1.52}, "barrier_eV": {"r²SCAN+rVV10": 1.9, "rev-vdW-DF2": 2.12, "optB88-vdW": 2.35, "spread": "0.45 eV (24%)"}, "top_eV": {"r²SCAN+rVV10": 1.05, "rev-vdW-DF2": 1.37, "optB88-vdW": 1.27, "spread": "0.32 eV (30%)"}, "reaction_energy_eV": {"r²SCAN+rVV10": -0.17, "rev-vdW-DF2": 0.21, "optB88-vdW": 0.04, "spread": "0.38 eV (224%)"}, "vibrations": "estimated", "log10_prefactor_per_second_at_250_C": 12.6, "notes_on_the_results": {"doubts": ["By r²SCAN+rVV10 at 250 °C its H could return within a second, so its rate holds only if that H is carried off.", "Its saddle wasn't followed down to the reactants and the products."]}}, "log10_rate_of_the_fastest_reaction_per_site_per_second": {"r²SCAN+rVV10": [-12.7, -10.6, -9.2], "rev-vdW-DF2": [-16.6, -13.8, -11.8], "optB88-vdW": [-15.4, -12.8, -11.0], "spread": [3.9, 3.2, 2.6]}, "other_reactions": [{"equation": "[C₆H₁₅O₃Si]* + Ru(EtCp)₂ → EtCp* + [C₆H₁₅O₃Si]Ru(EtCp)*, where the inhibitor's group is in square brackets", "doubts": ["Its way in between the inhibitors wasn't followed all the way from the gas, and may have a higher point."], "r²SCAN+rVV10": {"top_eV": 3.05, "reaction_energy_eV": 2.03}, "notes_on_the_results": {"doubts": ["At 250 °C its product mostly falls back."]}}]}, "hydroxylated Si₃N₄": "It wasn't calculated, since this layer isn't shown to stay at any of these temperatures, by any of the methods."}, "precursor_on_a_layer_with_one_molecule_missing": {"Ru(0001)": {"note": "These take the layer as given, though r²SCAN+rVV10 doesn't show it to stay at 250 or 350 °C.", "not_searched": ["No further reaction was searched, since in the learned potential the precursor reacts freely with the face itself."], "whole_molecule": {"shortest_distances_Å": {"its Ru to the face's Ru": 2.51}, "height_of_its_Ru_above_the_undisturbed_layer's_highest_heavy_atom_Å": -3.2, "bader_charge_of_the_bound_molecule_e": -0.33, "binding_energy_eV": {"r²SCAN+rVV10": -1.17, "rev-vdW-DF2": -0.83, "optB88-vdW": -1.13, "spread": "0.34 eV (29%)"}, "vibrations": "estimated", "desorption": {"log10_prefactor_per_second_at_250_C": 18.3, "log10_rate_constant_per_second": {"r²SCAN+rVV10": [3.7, 6.5, 8.4], "rev-vdW-DF2": [7.7, 9.7, 11.1], "optB88-vdW": [4.2, 6.9, 8.7], "spread": [4.0, 3.2, 2.7]}}}, "fastest_reaction_by_r²SCAN+rVV10_at_250_C": {"equation": "Ru(EtCp)₂ → C₁₄H₁₇Ru* + H*, by C–H scission", "sort": "scission of one of its C–H bonds", "lengths_at_its_top_Å": {"C–H, parting": 1.37}, "barrier_eV": {"r²SCAN+rVV10": 0.0, "rev-vdW-DF2": 0.01, "optB88-vdW": 0.03, "spread": "0.03 eV"}, "top_eV": {"r²SCAN+rVV10": -1.17, "rev-vdW-DF2": -0.83, "optB88-vdW": -1.1, "spread": "0.34 eV (29%)"}, "reaction_energy_eV": {"r²SCAN+rVV10": -1.94, "rev-vdW-DF2": -1.52, "optB88-vdW": -1.8, "spread": "0.42 eV (22%)"}, "vibrations": "estimated"}, "log10_rate_of_the_fastest_reaction_per_site_per_second": {"r²SCAN+rVV10": [4.2, 4.1, 4.1], "rev-vdW-DF2": [4.2, 4.1, 4.1], "optB88-vdW": [4.2, 4.1, 4.1], "spread": [0.0, 0.0, 0.0]}}, "hydroxylated Si₃N₄": "It wasn't calculated, since this layer isn't shown to stay at any of these temperatures, by any of the methods."}, "comparison": {"about": "These are calculated steps on ideal slabs, and no forecast of whether or where a film grows, even where the methods agree. A rule that we built on such steps called 22 of 50 published cases of selective deposition rightly (44%), where always saying “no selectivity” gets 25. What follows comes from the same states as the rates above. The precursor's uptake is how often an empty site gains it for at least a second. Where the bound molecule stays that long, every collision is assumed to count, less any that a calculated saddle before that state turns back. Otherwise it's the collisions times the chance of its likeliest reaction that leaves its central atom there. It has a range where a product can fall back or carry that atom off, or where the whole molecule, if it ignored its neighbours, would fill most sites but leaves within a second, as the further step that uses that state up takes a second or no time. Where r²SCAN+rVV10 has a by-product leave within that second, its calculated exit is the further step, and gives no range. By our own criterion the inhibitor stays where a lone molecule takes the layer's form within 100 s at 100 Pa, and then can't return to the gas within a second. A form that loses an H to a metal, or an acidic one to a bare metallic nitride's N or a metal's adsorbed O (whose hop to the metal is assumed), stays instead unless it's over 0.2 eV uphill in free energy, with that H adsorbed or gone as H₂ at 0.1 Pa, and always where we lack the H's energy. The layer is then taken to be complete, unless heat removes one of its molecules, or takes one over the top of a scission on a metal (other than a β hydrogen's), within a second, which may only thin it, and the precursor then has no rate. Nor has it where a form that wouldn't last crosses such a top, or loses one of two fragments other than H, sooner than it returns to the gas. Otherwise, where no form stays the surface is taken to be clean, though a few molecules may still break there, and where only another form does, whose layer wasn't calculated, the precursor has no rate. A layer is full by our own cut-off on what a further molecule gains, and a missing molecule's site is as it was before the inhibitor came. Further bonds, cross-links and reactions of a molecule's leftover ligands are left out, and only a few sorts of loss were searched. A form that has given off a by-product is assumed not to return, though on a hydroxylated oxide it might, by taking a neighbouring OH's proton.", "the_inhibitor's_fate": {"Ru(0001)": {"note": "These leave out a possible way of decomposing, which wasn't searched.", "r²SCAN+rVV10": ["stays but loses a further H", "thins or decomposes", "thins or decomposes"], "rev-vdW-DF2": ["thins or decomposes", "thins or decomposes", "thins or decomposes"], "optB88-vdW": ["stays but loses a further H", "thins or decomposes", "thins or decomposes"]}, "hydroxylated Si₃N₄": {"r²SCAN+rVV10": ["reacts too slowly to stay", "reacts too slowly to stay", "reacts too slowly to stay"], "rev-vdW-DF2": ["reacts too slowly to stay", "reacts too slowly to stay", "reacts too slowly to stay"], "optB88-vdW": ["reacts too slowly to stay", "reacts too slowly to stay", "reacts too slowly to stay"], "HSE06-D3(BJ)": ["reacts too slowly to stay", "reacts too slowly to stay", "reacts too slowly to stay"], "ωB97M-V": ["reacts too slowly to stay", "reacts too slowly to stay", "reacts too slowly to stay"]}}, "log10_of_the_precursor's_uptake_on_Ru(0001)_over_that_on_hydroxylated Si₃N₄": {"without the inhibitor": {"r²SCAN+rVV10": [23.1, 18.5, 15.3], "rev-vdW-DF2": [22.0, 17.6, 14.6], "optB88-vdW": [19.1, 15.2, 12.5], "spread": [4.0, 3.3, 2.8]}}, "at_250_C": {"the inhibitor": "By r²SCAN+rVV10, on Ru(0001) the inhibitor thins or decomposes, and on hydroxylated Si₃N₄ it reacts too slowly to stay. On Ru(0001) heat removes a better-held molecule of the layer in about 10^-1 s (C₆H₁₅O₃Si* → C₆H₁₄O₃Si + H*, +2.1 eV), which may only thin it, as it's crowded. What that leaves can differ from the calculated gap. On hydroxylated Si₃N₄ the inhibitor would react in about 10^4.4 s, so a longer dose or a slightly lower barrier would leave some of it.", "without the inhibitor": "By r²SCAN+rVV10, on Ru(0001) the precursor binds by 3.2 eV and stays, and is assumed to be taken up at every collision, which is an upper limit, as any barrier on its way in is left out. On Ru(0001) its bound state already has a bond far longer than in the gas, and so is partly reacted. On hydroxylated Si₃N₄ the precursor is taken up by reacting (O–H* + Ru(EtCp)₂ → O–Ru(EtCp)* + EtCpH), at under 10^-10 s⁻¹. On hydroxylated Si₃N₄ that reaction may have an easier way than the one that is given, so the rate may be too low. Its calculated uptake is at least tenfold faster on Ru(0001) by all 3 methods."}}}